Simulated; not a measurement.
{"formula": "MnFe2Ga3", "space_group": "Cmmm", "property": "electric field gradients and quadrupole couplings", "method": {"name": "r²SCAN", "program": "dft", "known_error": "In our tests on 74 crystals, none a known magnet or with a U, 83 quadrupole couplings lay typically 10% from the measured ones, but small ones can be far off, and in four salts with nearly degenerate d orbitals Fe's Mössbauer splittings were mostly 1.6 to 3 times too large."}, "notes": ["The gradients are for atoms at rest. Vzz is the tensor's principal value of largest size. A coupling is the size of eQVzz/h, for the isotope's tabulated quadrupole moment Q (Stone, IAEA, INDC(NDS)-0833, 2021). A site's number counts its element's sites in the structure's order.", "The gradients are those of the magnetic state, whose order, uneven filling of the orbitals or slight distortion can give a site a gradient or an asymmetry that the structure's symmetry forbids. Where it makes a site's atoms differ, the largest is given. An NQR line leaves out the hyperfine field of that order, which would split it.", "The remaining notes are on the crystal's structure and ground state.", "r²SCAN puts the magnetic metals Cr, Fe and Co too low in energy beside many of their compounds, so one that has been made can seem unstable, most of all where that element is among its competing phases.", "r²SCAN can give a metal moments that are too large, or that the real one lacks, and can choose the wrong order."], "caution": "Some of these results are doubtful; see the notes after them.", "values": {"sites": {"Mn": {"Vzz_1e21_V_per_m2": 4.97, "asymmetry": 0.01, "isotope": "55Mn", "quadrupole_coupling_size_MHz": 39.7, "highest_NQR_line_MHz": 11.9}, "Fe": {"Vzz_1e21_V_per_m2": 2.16, "asymmetry": 0.23}, "Ga1": {"Vzz_1e21_V_per_m2": -3.83, "asymmetry": 0.26, "Vzz_axis": "along c", "isotope": "69Ga", "quadrupole_coupling_size_MHz": 15.8, "highest_NQR_line_MHz": 8.01}, "Ga2": {"Vzz_1e21_V_per_m2": -3.95, "asymmetry": 0.16, "Vzz_axis": "along c", "isotope": "69Ga", "quadrupole_coupling_size_MHz": 16.3, "highest_NQR_line_MHz": 8.2}}}, "structure": {"cell": {"a": 3.744, "b": 11.332, "c": 3.743}, "sites": [["Mn", "2a", 0, 0, 0], ["Fe", "4i", 0, 0.3296, 0], ["Ga", "2c", 0.5, 0, 0.5], ["Ga", "4j", 0, 0.167, 0.5]], "relaxed_in": "r²SCAN", "starting_structure": "a calculated one from the Alexandria database"}, "ground_state": {"method": "r²SCAN", "program": "dft", "energy_above_hull_meV_per_atom": 9, "magnetic_order": "antiferromagnetic"}, "notes_on_the_results": {"notes": ["By Löwdin's projections, Ga1's p orbital along the axis of Vzz holds 1.00 electrons, and the two across it 0.80 each on average; Ga2's p orbital along the axis of Vzz holds 1.00 electrons, and the two across it 0.80 each on average. These counts move charge from anions to cations, so they compare only between sites with like neighbours, and to about 0.03 electron. In our tests an imbalance of under 0.2 electron followed the gradient poorly.", "At Mn and Fe, a coarser mesh of k-points may change the gradient by up to a quarter, or by 0.04 × 10²¹ V/m² where it is small."]}, "run_times": {"this_property": ["r²SCAN single point with electric field gradients, 2 runs (12 atoms, spin-polarised): 22 s (600 k-points) and 45 s (1,152 k-points) on 16 vCPUs (AMD EPYC).", "r²SCAN single point (12 atoms, 600 k-points, spin-polarised): 30 s on 16 vCPUs (AMD EPYC).", "Together these used 26 vCPU-minutes."]}}